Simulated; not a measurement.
{"formula": "NiPd3Ga2", "space_group": "Ibam", "property": "electric field gradients and quadrupole couplings", "method": {"name": "r²SCAN", "program": "our DFT code", "known_error": "In our tests on 74 crystals, 83 quadrupole couplings of various elements lay typically 10% from the measured ones, and within 25% four times in five, though small ones can be far off."}, "notes": ["The gradients are for atoms at rest. Vzz is the tensor's principal value of largest size. A coupling is the size of eQVzz/h, for the isotope's tabulated quadrupole moment Q (Stone, IAEA, INDC(NDS)-0833, 2021). A site's number counts its element's sites in the structure's order.", "The gradient at Ni is less sure than the known error says. In our repeats of gradients over 0.3 × 10²¹ V/m² that passed our other checks, our DFT code's and VASP's sizes differed by over a quarter at 17 of 48 sites of Ni and 12 of 44 of Ir, against 4% of all others."], "caution": "Some of these results are doubtful; see the notes after them.", "structure": {"cell": {"a": 5.127, "b": 12.992, "c": 5.162}, "sites": [["Ni", "4a", 0, 0, 0.25], ["Pd", "4b", 0.5, 0, 0.25], ["Pd", "8j", 0.2374, 0.3199, 0], ["Ga", "8j", 0.2271, 0.1298, 0]], "relaxed_in": "r²SCAN", "starting_structure": "a calculated one from the Alexandria database"}, "values": {"sites": {"Ni": {"Vzz_1e21_V_per_m2": 1.98, "asymmetry": 0.7, "isotope": "61Ni", "quadrupole_coupling_size_MHz": 7.75, "highest_NQR_line_MHz": 4.18}, "Pd1": {"Vzz_1e21_V_per_m2": 4.42, "asymmetry": 0.53, "isotope": "105Pd", "quadrupole_coupling_size_MHz": 70.6, "highest_NQR_line_MHz": 20.2}, "Pd2": {"Vzz_1e21_V_per_m2": -4.76, "asymmetry": 0.06, "isotope": "105Pd", "quadrupole_coupling_size_MHz": 76.0, "highest_NQR_line_MHz": 22.8}, "Ga": {"Vzz_1e21_V_per_m2": -4.39, "asymmetry": 0.17, "Vzz_axis": "towards a neighbouring Pd", "isotope": "69Ga", "quadrupole_coupling_size_MHz": 18.1, "highest_NQR_line_MHz": 9.11}}}, "ground_state": {"method": "r²SCAN", "program": "our DFT code", "energy_above_hull_meV_per_atom": 90, "magnetic_order": "none"}, "notes_on_the_results": {"notes": ["By Löwdin's projections, Ga's p orbital along the axis of Vzz holds 0.81 electrons, and the two across it 0.72 each on average. These counts move charge from anions to cations, so they compare only between sites with like neighbours, and to about 0.03 electron. In our tests an imbalance of under 0.2 electron followed the gradient poorly.", "The gradient at Pd1 and Pd2 is what is left of large parts that cancel. In our repeats of gradients over 0.3 × 10²¹ V/m² that passed our other checks, our DFT code's and VASP's sizes differed by over a quarter at 3 of 36 sites of Pd and 12 of 55 of Pt.", "At Ni, Pd1 and Pd2, a coarser mesh of k-points may change the gradient by up to a quarter, or by 0.04 × 10²¹ V/m² where it is small."]}, "run_times": {"this_property": ["Our DFT code, r²SCAN single point with electric field gradients (12 atoms, 1,125 k-points): 29 s on 16 vCPUs (Intel Xeon).", "Our DFT code, r²SCAN single point with electric field gradients (12 atoms, 512 k-points): 55 s on 4 vCPUs (Intel Xeon).", "Our DFT code, r²SCAN single point (12 atoms, 512 k-points): 55 s on 4 vCPUs (Intel Xeon).", "Together these used 15 vCPU-minutes."]}}